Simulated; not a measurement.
{"formula": "Ba2DySbO6", "space_group": "Fm-3m", "property": "lattice thermal conductivity", "of": {"temperature_K": 600}, "method": {"name": "the phonons' Boltzmann equation by relaxation times, with three-phonon and isotope scattering, and wave-like tunnelling between branches, on forces from r²SCAN", "program": "Our DFT code and phono3py 4.13, with our own scripts for the force constants", "known_error": "In our tests near 300 K, some in PBEsol, crystals that were too anharmonic for this method or had imaginary modes came out at 0.3 to 4 times the measured value."}, "notes": ["The 4f levels that are held in the core, which scatter phonons in a real crystal, are left out.", "Our tests of these vibrations against measurement had no crystal with a partly filled 4f shell in the core.", "The values leave out spin–orbit coupling.", "The remaining notes are on the crystal's structure and ground state.", "Dy is calculated as trivalent, with its 4f electrons held in the core, so their moment and levels are left out. Its PAW file is pslibrary's, regenerated with an added f projector that was set by agreement with VASP.", "The gap in r²SCAN is usually too narrow, but the 4f levels that are left out, above all Pr's and Tb's, can really lie inside a wide gap, and make the real one narrower still.", "The ground state's values with spin–orbit coupling are our DFT code's without it, plus the changes that VASP finds in r²SCAN, since our DFT code can't add it with our PAW files that hold 4f electrons in the core."], "caution": "Some of these results are doubtful; see the notes after them.", "structure": {"cell": {"a": 8.434}, "sites": [["Ba", "8c", 0.25, 0.25, 0.25], ["Dy", "4a", 0, 0, 0], ["Sb", "4b", 0.5, 0.5, 0.5], ["O", "24e", 0.2639, 0, 0]], "relaxed_in": "r²SCAN", "starting_structure": "a measured one from the Crystallography Open Database"}, "values": {"conductivity_W_per_m_K": null}, "ground_state": {"method": "r²SCAN", "program": "our DFT code", "energy_above_hull_meV_per_atom": 0, "magnetic_order_without_4f_moments": "none"}, "notes_on_the_results": {"notes": ["The conductivity isn't settled, since the fitted force constants give imaginary phonons, among them one of 4i cm⁻¹ at Γ, with 100% of its kinetic energy on O, which may be the fit's error or a real instability.", "With the imaginary modes simply left out, phono3py gives 2.5 W/(m K) at 600 K, as a mean over directions. That is by relaxation times and tunnelling, and without four-phonon scattering. It may be far off, and counts as no value. In our test in DFT, five real crystals with modes of up to 110i cm⁻¹ came out at 0.3 to 1.9 times their measured conductivities.", "A separate calculation of its harmonic spectrum, by frozen waves, found no imaginary mode at its own wavevectors."]}, "run_times": {"this_property": ["Drawing of randomly displaced supercells: 1 s on 4 vCPUs (AMD EPYC).", "Our DFT code, r²SCAN single point, 46 runs: from 10 s (40 atoms, 4 k-points) to 25 s (40 atoms, 2×2×2 k-mesh) on 4 vCPUs (AMD EPYC), summing to 14 min.", "Our DFT code, r²SCAN single point, 10 runs (50 atoms): from 5 s (2×2×2 k-mesh) to 14 s (12 k-points) on 16 vCPUs (AMD EPYC), summing to 1.7 min.", "Our DFT code, r²SCAN DFPT permittivity and Born charges with their ground state (10 atoms, 4×4×4 k-mesh, 4×4×4 k-mesh for the field's response in a reduced basis, 8×8×8 k-mesh for the sum of the electric susceptibility): 97 s on 4 vCPUs (AMD EPYC).", "phono3py, harmonic phonons, after a fit of force constants to given forces (10 atoms, 729 q-points): 15 s on 16 vCPUs (AMD EPYC).", "phono3py, phonon Boltzmann transport by relaxation times with three-phonon scattering, after a fit of force constants to given forces (10 atoms, 729 q-points): 24 s on 16 vCPUs (AMD EPYC).", "Together these used 99 vCPU-minutes."]}}